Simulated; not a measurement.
{"formula": "WB4", "space_group": "P6_3/mmc", "property": "the elastic constants, and the bulk, shear and Young's moduli", "method": {"name": "small strains, starting from the crystal as relaxed in optB88-vdW", "program": "VASP 6.6.1", "run_in": "optB88-vdW", "as_run": ["VASP strained the relaxed crystal, in optB88-vdW."], "in_general": "The cell is strained slightly along each independent direction, its atoms are relaxed, and the elastic constants are read from the stresses, in the ground state's own method and magnetic order. The moduli are Hill's means for a dense polycrystal at 0 K. They say how a perfect crystal gives at first, and nothing of when it yields or breaks. Our DFT code, VASP or ABINIT gives the forces and stresses, and our own scripts fit the constants to them. Outside our DFT code they also relax the atoms, and they correct VASP's stress for its cutoff.", "caveats": ["Two compounds called WB₄ have this group. This is the stoichiometric one, made under high pressure, and a model of the usual one, which is about WB₄.₂, is calculated apart."]}, "notes": ["VASP strained the relaxed crystal, in optB88-vdW."], "structure": {"cell": {"a": 2.963, "c": 11.003}, "sites": [["W", "2c", "1/3", "2/3", 0.25], ["B", "4f", "1/3", "2/3", 0.046], ["B", "4f", "1/3", "2/3", 0.6106]], "relaxed_in": "optB88-vdW", "starting_structure": "a calculated one from the Open Quantum Materials Database"}, "values": {"bulk_modulus_in_GPa": 289, "shear_modulus_in_GPa": 197, "Young's_modulus_in_GPa": 482}, "notes_on_the_results": {"notes": ["Elastic constants in GPa (atoms relaxed under strains of about 2%, x along a and y in the plane of a and b): C₁₁ = 541, C₁₂ = 116, C₁₃ = 103, C₃₃ = 948, C₄₄ = 135.", "A polycrystal, by Hill's mean: bulk modulus 289 GPa, shear modulus 197 GPa, Young's modulus 482 GPa, Poisson's ratio 0.22."]}, "run_times": {"this_calculation": ["The learned potential PET-OMat, finite-difference Hessian to precondition DFT's relaxation, 4 runs (10 atoms): 7 to 8 s each on 4 vCPUs (AMD EPYC), summing to 31 s.", "VASP, optB88-vdW relaxation in a fixed cell for the elastic constants, 4 runs (10 atoms, 2,166 k-points): from 2.4 min (3 steps) to 12 min (4 steps) on 16 vCPUs, summing to 28 min.", "Together these used 7.6 vCPU-hours."]}}